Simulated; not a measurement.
{"formula": "YGaO3", "space_group": "R-3c", "property": "effective masses", "method": {"name": "r²SCAN without spin–orbit coupling or phonons, as the bare bands' conductivity masses, averaged over each edge's carriers at 300 K", "program": "The DFT code and BoltzTraP2 26.3.1", "known_error": "In our tests against HSE06 with spin–orbit coupling, r²SCAN's mean masses were 8% off for the electrons of 12 semiconductors and 13% off for the holes of nine, which were mostly too light."}, "notes": ["A carrier's mass is the harmonic mean over directions.", "The distance to the next band is the least at one k-point, among the states within 0.1 eV of the edge.", "The remaining notes are on the crystal's structure and ground state.", "Another structure of this formula, one from the Materials Project in space group P6_3cm, lies 54 meV per atom below the crystal.", "The gap in r²SCAN is typically 20 to 30% too narrow, by our tests."], "caution": "The crystal's structure or ground state is in some doubt; see the notes after the results.", "values": {"electron_mass_mₑ": 0.54, "electron_masses_by_direction_mₑ": {"in the ab plane": 0.66, "along c": 0.4}, "electron_density_of_states_mass_mₑ": 0.55, "effective_density_of_conduction_states_at_300_K_per_cm3": 1e+19, "conduction_bottom_at": "Γ", "distance_to_the_next_conduction_band_eV": 0.48, "hole_mass_mₑ": 2.2, "hole_masses_by_direction_mₑ": {"in the ab plane": 3.8, "along c": 1.2}, "hole_density_of_states_mass_mₑ": 6.8, "effective_density_of_valence_states_at_300_K_per_cm3": 4.4e+20, "valence_top_at": "Γ", "distance_to_the_next_valence_band_eV": 0.04}, "structure": {"cell": {"a": 5.425, "c": 12.893}, "sites": [["Y", "6a", 0, 0, 0.25], ["Ga", "6b", 0, 0, 0], ["O", "18e", 0.4085, 0, 0.25]], "relaxed_in": "r²SCAN", "starting_structure": "a calculated one from the Open Quantum Materials Database"}, "ground_state": {"method": "r²SCAN", "program": "dft", "energy_above_hull_meV_per_atom": 92, "magnetic_order": "none"}, "notes_on_the_results": {"notes": ["The remaining notes are on the crystal's structure and ground state.", "Another structure of this formula, one built by analogy in space group Pnma, lies 61 meV per atom below the crystal."]}, "run_times": {"this_property": ["r²SCAN single point with band energies, 3 runs (10 atoms, 108 k-points): from 5 s (bands at 1 k-point) to 8 s (bands at 77 k-points) on 4 vCPUs (AMD EPYC), summing to 20 s.", "r²SCAN single point with band energies, 4 runs (10 atoms, 108 k-points): from 4 s (bands at 254 k-points) to 8 s (bands at 281 k-points) on 16 vCPUs (AMD EPYC), summing to 24 s.", "BoltzTraP2, band interpolation and Boltzmann transport (10 atoms, 5 bands, 649 irreducible k-points): 41 s on 4 vCPUs (AMD EPYC).", "Together these used 10 vCPU-minutes."]}}